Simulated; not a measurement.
{"step": "Zr(CH3)2Cp2* + H* → Zr(CH3)Cp2* + CH4*", "abbreviations": {"Cp": "cyclopentadienyl, C5H5"}, "face": "ZrSi₂(021)", "about": "Part of a network of reactions for the thermal atomic layer deposition of ZrSi2 on itself. The slab was cut from the crystal at rev-vdW-DF2's lattice (a = 3.698, b = 14.789, c = 3.674 Å), and is 8.9 Å thick, with its lowest 56% of atoms held and Si outermost. In rev-vdW-DF2 it had the lowest surface energy, by only 2.8%, of 36 endings of 9 low-index faces that aren't polar, each in its smallest cell, at chemical potentials midway between those of the film's equilibria with its two neighbouring solids. In rev-vdW-DF2's tests of this slab with Cl, CO and an adatom, a finer k-mesh than the energies' moved an energy of adsorption by up to 0.02 eV (1.3%), a wider cell (where the site was the same) by 0.03 eV (2.3%), and more held layers by 0.10 eV (7.1%), where the percentages are of those energies' mean size. By rev-vdW-DF2's static energies this ending would take up more Si even at the film's Si-poor limit, so a lone fragment here binds to a face that would probably be partly covered.", "method": "Plane-wave PAW DFT in our DFT code. rev-vdW-DF2 made the structures and vibrations, from starts that learned potentials proposed, and r²SCAN+rVV10, optB88-vdW and RPBE are single points on those structures. optB88-vdW is close kin to rev-vdW-DF2, so their agreement shows little, and RPBE has no dispersion, so it binds large fragments too weakly. A star marks what is adsorbed. Each fragment is alone in its cell on a clean face, where a film that grows is crowded and rough. Energies are electronic, with no zero-point energy unless they say so. The slab is Zr30Si60, with its lowest 50 atoms held, in a cell of 1.53 nm² by 30 Å, with a dipole correction. Its k-mesh is 2×2 shifted for structures and 2×2 shifted for energies, which are extrapolated from a Gaussian smearing of 0.2 eV. Each energy had a search for lower electronic states. rev-vdW-DF2's also tested for a magnet, and the other methods have spin only where it found one. Wavenumbers are with the slab held still, so by the reduced mass the stretch of a bond to one of its atoms is too low, by up to about half where that atom is much the lighter. Reactants and products are each at their lowest found, and apart, from runs that aren't among those timed here. For a metal complex that any cycle doses, a whole silane, H2, O2, O3 and N2O, that is only among the forms in which it lands from the gas. Atoms count as bonded within 1.22 times the sum of their covalent radii plus 0.1 Å, and hollows of different stacking aren't told apart.", "search": "The learned potential PET-MAD began 36 scans and 80 guesses with the bonds half made, and refined the lowest, which it also tried at 24 other places. Another learned potential climbed from 32 copies of the lowest tops. DFT tried 3 of the lowest paths, and a lower one may exist. Moves between sites and conformers are taken to be faster than the step. One calculator jumped between all these structures, which is the likely cause of any warning on its trajectory's energy.", "known_errors": ["Against 15 barriers of small molecules on Ru, Rh, Ir and NiAl, derived from measurements (three are those of functionals that match molecular beams, one of them RPBE), the mean absolute error was 0.41 eV (46% of the mean size) in rev-vdW-DF2, 0.50 (55%) in r²SCAN+rVV10, 0.35 (39%) in optB88-vdW and 0.16 (18%) in RPBE. On average rev-vdW-DF2 put the 7 from the gas 0.56 eV (77%) too low, the 5 splittings on the surface 0.29 eV (31%) too low and the 3 recombinations 0.28 eV (22%) too high. In rev-vdW-DF2, 29 differences between them of over 0.2 eV (0.87 on average) were 58% off, and 86% had the right sign. So rev-vdW-DF2 missed our pass mark (0.2 eV and 25%, with differences under 50% off and 85% right in sign). RPBE met it. Trends between faces are barely tested. No measured case had a halogen, a precursor or a large ligand, or was on Mo or a silicide.", "In all 26 whole reactions that were checked against tabulated enthalpies (of metal halides, carbonyls and RuO₄), all four methods put the way from the gaseous precursor to the film too far uphill, by a mean 1.6 to 1.9 eV a molecule (47% to 57% of the mean size). Their spread doesn't show this error, and how it's shared among the steps is unknown.", "A random 162 steps were searched again on PET-MAD alone, about three times as hard and from another seed. In rev-vdW-DF2 its top was over 0.1 eV lower (about 14% of a typical barrier) in 24, and that much higher in 11. Only 10 of the lower ones were converged saddles that lead to the products, and those were at most 0.5 eV lower.", "As a test of the program alone, VASP made r²SCAN+rVV10 single points on the same structures for 1099 steps of smaller fragments without spin. Its barriers differed from our DFT code's by a mean 0.004 eV (0.6% of their mean size), and by at most 0.03."], "outcome": "The top is a saddle that was converged on DFT's forces, with a negative curvature along its mode. DFT relaxations from its two sides gave the structures before and after it. Those could stop at 0.05 eV/Å, so either may be a shelf and no true minimum.", "top_above_the_reactants_eV": {"rev-vdW-DF2": 1.27, "r²SCAN+rVV10": 1.48, "optB88-vdW": 1.24, "RPBE": 1.6, "range": "0.36 eV, 26% of their mean size (0.24 eV without RPBE)"}, "reaction_energy_eV": {"rev-vdW-DF2": -0.44, "r²SCAN+rVV10": -0.32, "optB88-vdW": -0.39, "RPBE": -0.18, "range": "0.26 eV, 78% of their mean size (0.12 eV without RPBE)", "signs": "agree"}, "rates": {"about": "By transition-state theory, at kT/h over the highest in free energy of the top and the two sides, with no tunnelling, diffusion or count of equivalent paths. Where two fragments meet, a constant is per site, and is to be multiplied by both coverages. The adsorbate's atoms vibrate harmonically on a rigid slab, with imaginary modes and those under 50 cm⁻¹ raised to that, which understates the entropy of what is loosely bound.", "°C": [200, 300, 400], "forward": {"rev-vdW-DF2_zero_point_change_to_the_top_eV": -0.03, "rev-vdW-DF2_prefactor_over_the_top_at_300_°C_per_s": "3.3e+12", "log10_rate_constant_per_s": {"rev-vdW-DF2": [-0.8, 1.6, 3.2], "r²SCAN+rVV10": [-3.0, -0.3, 1.6], "optB88-vdW": [-0.5, 1.8, 3.5], "RPBE": [-4.3, -1.3, 0.8], "range": [3.8, 3.1, 2.7], "range_without_RPBE": [2.5, 2.1, 1.9]}}, "backward": {"rev-vdW-DF2_zero_point_change_to_the_top_eV": -0.11, "rev-vdW-DF2_prefactor_over_the_top_at_300_°C_per_s": "1.2e+10", "log10_rate_constant_per_s": {"rev-vdW-DF2": [-6.9, -4.0, -1.9], "r²SCAN+rVV10": [-7.9, -4.8, -2.6], "optB88-vdW": [-6.0, -3.2, -1.3], "RPBE": [-7.6, -4.6, -2.5], "range": [1.9, 1.6, 1.3], "range_without_RPBE": [1.9, 1.6, 1.3]}}}, "in_rev-vdW-DF2": {"apart": {"Zr(CH3)2Cp2*": "C to 1 Si and 1 Zr; H to 1 Zr", "H*": "H to 1 Si and 1 Zr", "Zr(CH3)Cp2*": "Zr to 2 Si; C to 1 Si and 1 Zr", "CH4*": "no bond to the slab"}, "along_the_path": {"before": {"eV_against_the_top_on_the_structures_mesh": -0.68, "parting_Zr1–C2_Å": 2.28, "forming_C2–H30_Å": 2.85, "bonded": "H to 1 Si and 1 Zr"}, "top": {"eV_against_the_top_on_the_structures_mesh": 0.0, "parting_Zr1–C2_Å": 2.46, "forming_C2–H30_Å": 1.56, "bonded": "Zr to 1 Si; H to 1 Si"}, "after": {"eV_against_the_top_on_the_structures_mesh": -1.58, "parting_Zr1–C2_Å": 5.23, "forming_C2–H30_Å": 1.1, "bonded": "Zr to 1 Si"}}, "at_the_top": {"bonds_to_the_slab_Å": {"Zr1–Si(s)": [3.39], "H30–Si(s)": [1.84]}, "own_bonds_Å": {"Zr1–C2": 2.46, "Zr1–C6": 2.33, "Zr1–C10": 2.53, "Zr1–C12": 2.52, "C10–C12": 1.42, "Zr1–C14": 2.51, "C12–C14": 1.42, "Zr1–C16": 2.56, "C14–C16": 1.42, "Zr1–C18": 2.56, "C10–C18": 1.42, "C16–C18": 1.41, "Zr1–C20": 2.5, "Zr1–C22": 2.55, "C20–C22": 1.41, "Zr1–C24": 2.56, "C22–C24": 1.42, "Zr1–C26": 2.55, "C24–C26": 1.42, "Zr1–C28": 2.5, "C20–C28": 1.43, "C26–C28": 1.42, "Zr1–H30": 2.12}, "bader_charge_e": -0.09, "bader_charges_e": {"Zr1": 1.94, "C2": -0.36, "C6": -0.45, "C10": -0.13, "C12": -0.14, "C14": -0.16, "C16": -0.13, "C18": -0.15, "C20": -0.15, "C22": -0.12, "C24": -0.15, "C26": -0.11, "C28": -0.16}, "work_function_eV": {"clean": 4.93, "with_it": 3.91}, "largest_move_of_a_slab_atom_Å": 0.15, "wavenumbers_cm-1": "1022i 37 42 47 55 60 64 74 135 154 196 216 233 240 250 262 283 299 319 323 338 363 390 445 523 569 599 601 603 605 702 746 787 792 795 801 806 813 831 832 833 836 892 896 903 905 932 1003 1005 1008 1011 1013 1049 1052 1055 1057 1126 1127 1127 1246 1248 1314 1358 1359 1363 1366 1368 1371 1398 1404 1425 1426 1431 1435 2737 2885 2897 2960 2970 3005 3094 3101 3126 3131 3138 3139 3145 3148 3155 3156", "structure_Å": "Zr1 0.00 0.00 3.00; C2 -0.13 2.33 2.24; H3 -1.03 2.73 1.76; H4 0.75 2.82 1.79; H5 -0.15 2.63 3.31; C6 0.19 -2.00 1.82; H7 1.16 -1.97 1.30; H8 0.17 -2.93 2.43; H9 -0.68 -2.06 1.12; C10 2.06 -1.16 3.89; H11 2.12 -2.25 3.83; C12 1.52 -0.41 4.96; H13 1.09 -0.81 5.87; C14 1.64 0.97 4.63; H15 1.32 1.81 5.25; C16 2.29 1.06 3.38; H17 2.56 1.98 2.85; C18 2.54 -0.25 2.92; H19 3.01 -0.52 1.97; C20 -1.61 0.35 4.88; H21 -1.25 0.87 5.77; C22 -2.24 0.95 3.76; H23 -2.45 2.01 3.63; C24 -2.55 -0.07 2.83; H25 -3.06 0.07 1.88; C26 -2.15 -1.31 3.38; H27 -2.28 -2.29 2.93; C28 -1.55 -1.06 4.64; H29 -1.15 -1.81 5.31; H30 -0.07 1.15 1.22; Si(s) -0.28 0.26 -0.37"}}, "notes": ["Zr(CH3)2Cp2* is taken as it lands from the gas, with no full bond from its Zr to the slab. A form with one may be much lower, and may be the one in which it lands on another face.", "Whatever has over nine atoms other than H is in a wider cell than the rest. Each energy is taken against its own cell's clean slab."], "run_times": ["a search for a fragment's poses with the learned potential PET-MAD (119 atoms): 1,469 s on 16 vCPUs (Intel Xeon).", "a search for a step's saddles with the learned potential PET-MAD (120 atoms): 4,134 s on 16 vCPUs (Intel Xeon).", "rev-vdW-DF2 search for a saddle and its ends in our DFT code, with the learned potential PET-MAD choosing the steps (120 atoms): 4,231 s on 16 vCPUs (Intel Xeon).", "rev-vdW-DF2 relaxation of a slab in our DFT code (90 atoms): 52 s on 16 vCPUs (AMD EPYC).", "rev-vdW-DF2 single point on a slab in our DFT code, with a search for lower electronic states, 3 runs (90 to 120 atoms): 37 to 615 s each on 16 vCPUs (AMD EPYC, Intel Xeon).", "r²SCAN+rVV10 single point on a slab in our DFT code, with a search for lower electronic states, 2 runs (90 to 120 atoms): 193 to 302 s each on 16 vCPUs (Intel Xeon).", "optB88-vdW single point on a slab in our DFT code, with a search for lower electronic states, 2 runs (90 to 120 atoms): 37 to 42 s each on 16 vCPUs (AMD EPYC).", "RPBE single point on a slab in our DFT code, with a search for lower electronic states, 2 runs (90 to 120 atoms): 48 to 56 s each on 16 vCPUs (Intel Xeon).", "searches for saddles and their ends with a learned potential, and not DFT (120 atoms): 26 s on one shared H100.", "rev-vdW-DF2 force constants of an adsorbate by finite differences in our DFT code, 5 runs (120 atoms): 869 to 2,437 s each on 16 vCPUs (AMD EPYC, Intel Xeon)."]}